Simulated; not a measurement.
{"what": "the Si 2p and O 1s XPS lines at a defect", "defect": "a vacancy of O", "place": "2.7 Å into the amorphous SiO₂ from interface 2, the N face, (000-1), of GaN under SiO₂", "stack": "SiO₂ on the polar faces of GaN", "series": ["XPS lines: the O vacancy in a stack of SiO₂ on the polar faces of GaN, by its depth at interface 2, the N face, (000-1), of GaN under SiO₂"], "model": "The clean cell has 266 atoms and is 11.5 × 11.5 Å in the plane. It repeats 12 Å of GaN and 13 Å of amorphous SiO₂, with no vacuum. In the plane the GaN has r²SCAN's lattice constant (a = 3.184 Å). The film is one small, fully bonded network of about 2.3 g/cm³, which stands in for the glass. Interface 1 has 12 Ga–O bonds to the film. Interface 2 has seven N–Si and four N–Ga bonds to the film, with four Ga atoms in the film beside it. Both faces' bonding was chosen by counting electrons, to fill every bond and to offset the crystal's polarisation. The cell has one threefold Ga atom and three threefold O atoms. The cell is one of 48 networks that were annealed by switching bonds under a model of springs, with six H atoms on chosen sorts of site. The learned potential PET-MAD relaxed the lowest, and r²SCAN chose among eight for a low energy, a clean gap, a small field in the channel and a usual density. The cell was aged until 47 anneals and pushes with PET-MAD proposed nothing that r²SCAN put 0.01 eV lower. r²SCAN then relaxed its atoms and its period. A real interface has many local structures, and this is only one.", "method": "XPS binding energies by ΔSCF in VASP 6.6.1, with plane waves to 420 eV and PAW potentials, in the screened hybrid HSE06, the meta-GGA r²SCAN and the GGA PBEsol, each self-consistent. A binding energy is the total energy with one core electron taken from one atom, less the ground state's, with the atoms held. The valence electrons relax about the hole. The hole is spherical and has no spin, and the other core electrons are frozen, so there are no multiplets, spin–orbit splittings, satellites or widths. The structures were relaxed beforehand in our DFT code's HSE06. The runs have the one k-point (¼, ¼, ¼). The electron leaves the cell, and the hole's periodic images are removed by this study's own solution of Komsa and Pasquarello's model, with the layers' calculated optical permittivities. That leaves a lone hole at its nearest interface, with the thick layer on each side going on for ever, and with any layer of under 8.5 Å between them as it is. No layer has free carriers. The defect has the lowest form that a search found near its site, from starts that were built by rule or proposed by learned potentials. It's named as it was built, and its bonds show what it became. Only a few of the added and near atoms have a hole. Most near ones were picked for a bond to an added atom or for the largest change of their potential in our DFT code, so they aren't typical. Each charge has the spin that a search for lower electronic states found in our DFT code, and keeps it with the hole. Of the charges that stayed at the defect, those given are up to three that HSE06 has lowest as the Fermi level crosses the gap of GaN, with the one at its top, and the neutral one of a bare O vacancy. None under −4 was tried, and those over +4 only for some impurities and added protons. The defect's own images are removed by that model too, with static permittivities, and its cell is lined up with the clean stack at the far atoms. The PAW files are Ga_d, H, N, O and Si_GW. VASP's warning from BRMIX comes once, as a charged cell's run starts from neutral atoms' densities, and is harmless there. Where mixing didn't settle, a run went on by direct minimisation, and any error from FEXCP is that first try's.", "known_errors": "Against measurements, this study's HSE06 values (r²SCAN's at metals) were off on average by 0.32 eV (28.4%) in 55 shifts of atoms at interfaces or defects (with the right sign in 50 of the 51 of 0.3 eV or more), 0.33 eV (12.1%) in 16 shifts between layers (with the right sign in 16 of the 16 of 0.3 eV or more) and 0.42 eV (42% of a typical shift of 1 eV) in 38 lines counted from another element's or from a metal's Fermi level. Our marks are 25% with nine right signs in ten for each of the first two groups, and 0.5 eV for the third. By those, the first misses. Without GeO₂'s values, whose miss led us to change Ge's PAW file, the first group was 0.29 eV (26.6%) off, and the first misses. 49 more measured values have no calculated one. A measured peak's assignment to a bonding is itself often inferred, and some were measured on another shell, as Ga's and Ge's 3d. Of the shifts in the first two groups, Si's 36 were 0.20 eV (10.8%) off; O's 12 were 0.50 eV (32.1%) off. As a test of the frozen core, HSE06's shifts between gas molecules were set against all-electron ΔSCF in PySCF: Si 2p was, on average over 5 shifts, 0.26 eV (12%) too large; O 1s was, on average over 15 shifts, 0.02 eV (1%) off. In r²SCAN, a cell of twice the area moved six shifts in three clean stacks by up to 0.04 eV (4% of a shift of 1 eV), and a 4 × 4 mesh of k-points by up to 0.01. A shift between two layers includes this model's interface dipole. Its error can only be judged from the band offsets, which have the functional's own error too. In our DFT code's HSE06 its barrier for holes from GaN into amorphous SiO₂, at its (0001) face, is 1.16 eV (53%) under the median of 4 laboratories' measurements, which span 1.4 eV. In our DFT code's HSE06 its barrier for holes from GaN into amorphous SiO₂, at its (000-1) face, is 1.60 eV (60%) under the median of 2 laboratories' measurements, which span 1.1 eV. Over this study's defects the size checks average 0.02, 0.03 and 0.07 eV at charges 0, ±1 and ±2 (about 9, 3 and 6% of the initial-state changes), though far-reaching forms have none. At ±3 and ±4, where few have one, the correction for the defect's images averages 0.4 eV (25%). No higher charge has one, so those are the least sure. ", "conventions": "A shift is positive where the binding energy is higher, and counts from a layer's mean line in the clean stack: Si 2p and O 1s from that of the amorphous SiO₂. A mean line is that of the layer's regular inner atoms, with their mean initial state and the mean screening of up to three of them. A shift's initial-state part is that of the core's Kohn–Sham level in the ground state, and its final-state part is the rest, which comes from how the hole is screened. Each binding energy is calculated as a difference from the same line in a gas, and put on an absolute scale by the measured Si 2p at 107.3 eV in SiH₄ (as given in Ozaki, arXiv:1607.05544, 2016) and O 1s at 539.9 eV in H₂O (as given in Huang, J. Chem. Theory Comput., 20, 7990, 2024). A shift uses no measured value. The valence edge of GaN is its bulk's, at the layer's middle in the clean stack, in each functional's own bands, and a crystal's includes spin–orbit coupling. Its distance from this cell's last filled level is our DFT code's, with r²SCAN's for PBEsol. A measurement from the Fermi level is higher by that level's height over the edge. An IAO charge is an atom's charge in our DFT code's intrinsic atomic orbitals, in HSE06, without the hole. Atoms keep their numbers in the clean stack. A depth counts from the plane that divides two layers, which an interface's own atoms can lie on either side of. Interface 1 is the Ga face, (0001), of GaN under SiO₂. Interface 2 is the N face, (000-1), of GaN under SiO₂. Added atoms follow the last. A change is an atom's binding energy with the defect, less its own in the clean stack. Places in Å count from the defect's centre, with z across the layers. A size check is what a cell of twice the area, relaxed again, would add to a line's initial-state part, going by the potential at that atom in our DFT code's HSE06. The values don't include it.", "mean_lines_of_the_clean_stack": [{"line": "Si 2p", "layer": "amorphous SiO₂", "inner_atoms": 19, "of_which_a_hole_counts_in_the_mean": 3, "shift_eV": "the zero", "Si 2p binding energy from the valence edge of GaN, eV": {"HSE06": 100.65, "r²SCAN": 101.21, "PBEsol": 101.28}, "standard_deviation_of_their_initial_state_shifts_in_PBEsol_eV": 0.14, "slope_of_the_layer's_initial_state_shifts_along_z_in_PBEsol_eV_per_nm": 0.08, "part of the line that is screening by the other layers, in the continuum model, eV": -0.13}, {"line": "O 1s", "layer": "amorphous SiO₂", "inner_atoms": 36, "of_which_a_hole_counts_in_the_mean": 3, "shift_eV": "the zero", "O 1s binding energy from the valence edge of GaN, eV": {"HSE06": 529.62, "r²SCAN": 530.25, "PBEsol": 530.56}, "standard_deviation_of_their_initial_state_shifts_in_PBEsol_eV": 0.16, "slope_of_the_layer's_initial_state_shifts_along_z_in_PBEsol_eV_per_nm": 0.08, "part of the line that is screening by the other layers, in the continuum model, eV": -0.13}], "the_same_atoms_in_the_clean_stack": [{"atom": "Si179", "place": "1.4 Å into the amorphous SiO₂ from interface 2", "bonds_angstrom": {"O164": 1.593, "O216": 1.634, "O249": 1.638, "N6": 1.903}, "iao_charge": 1.71, "Si 2p shift, eV": {"HSE06": -0.21, "r²SCAN": -0.25, "PBEsol": -0.23}, "parts_of_PBEsol's_shift_eV": {"initial_state": 0.42, "final_state": -0.65}}, {"atom": "Si183", "place": "4.2 Å into the amorphous SiO₂ from interface 2", "bonds_angstrom": {"O212": 1.614, "O210": 1.617, "O249": 1.63, "O236": 1.63}, "iao_charge": 1.84, "Si 2p shift, eV": {"HSE06": -0.12, "r²SCAN": -0.12, "PBEsol": -0.11}, "parts_of_PBEsol's_shift_eV": {"initial_state": 0.01, "final_state": -0.12}}, {"atom": "O246", "place": "1.4 Å into the amorphous SiO₂ from interface 2", "bonds_angstrom": {"Si206": 1.622, "Si209": 1.632}, "bond_angles_degrees": [128], "iao_charge": -0.9, "O 1s shift, eV": {"HSE06": -0.25, "r²SCAN": -0.26, "PBEsol": -0.24}, "parts_of_PBEsol's_shift_eV": {"initial_state": 0.36, "final_state": -0.6}}], "with_the_defect": [{"charge": "+2", "net_spin_moment_mu_B": 0, "Fermi levels at which our DFT code's HSE06 has it lowest of the charges that stayed at the defect, in eV over the valence edge of GaN where that layer comes nearest, in a gap of 3.21 eV": [0.0, 3.21], "place": "2.7 Å into the amorphous SiO₂ from interface 2", "new_bonds_angstrom": {"O167–Si193": 1.75, "Si179–O246": 1.79, "Si183–O224": 1.63}, "broken_bonds_angstrom": {"Si193–O224": 3.17}, "atoms_with_a_hole": [{"atom": "Si179", "which": "1.9 Å from the defect's centre", "place": "1.0 Å into the amorphous SiO₂ from interface 2", "bonds_angstrom": {"O164": 1.581, "O216": 1.637, "N6": 1.744, "O246": 1.793}, "iao_charge": 1.73, "Si 2p shift, eV": {"HSE06": 1.52, "r²SCAN": 1.42, "PBEsol": 1.35}, "parts_of_PBEsol's_shift_eV": {"initial_state": 2.04, "final_state": -0.69}, "change_eV": {"HSE06": 1.73, "r²SCAN": 1.67, "PBEsol": 1.57}, "parts_of_PBEsol's_change_eV": {"initial_state": 1.62, "final_state": -0.05}, "size_check_eV": -0.1}, {"atom": "Si183", "which": "2.9 Å from the defect's centre", "place": "5.3 Å into the amorphous SiO₂ from interface 2", "bonds_angstrom": {"O236": 1.609, "O210": 1.612, "O224": 1.631, "O212": 1.632}, "iao_charge": 1.83, "Si 2p shift, eV": {"HSE06": 0.62, "r²SCAN": 0.6, "PBEsol": 0.58}, "parts_of_PBEsol's_shift_eV": {"initial_state": 0.62, "final_state": -0.04}, "change_eV": {"HSE06": 0.74, "r²SCAN": 0.72, "PBEsol": 0.69}, "parts_of_PBEsol's_change_eV": {"initial_state": 0.61, "final_state": 0.08}, "size_check_eV": 0.02}, {"atom": "O246", "which": "2.4 Å from the defect's centre", "place": "1.3 Å into the amorphous SiO₂ from interface 2", "bonds_angstrom": {"Si209": 1.764, "Si179": 1.793, "Si206": 1.794}, "bond_angles_degrees": [112, 121, 121], "iao_charge": -0.81, "O 1s shift, eV": {"HSE06": 2.57, "r²SCAN": 2.51, "PBEsol": 2.38}, "parts_of_PBEsol's_shift_eV": {"initial_state": 3.28, "final_state": -0.9}, "change_eV": {"HSE06": 2.83, "r²SCAN": 2.77, "PBEsol": 2.62}, "parts_of_PBEsol's_change_eV": {"initial_state": 2.92, "final_state": -0.3}, "size_check_eV": -0.05}], "near_atoms_angstrom": {"O216": [-0.51, 1.0, 1.27], "Si179": [-0.58, -0.58, 1.7], "O246": [0.73, -1.77, 1.41], "O160": [2.24, 0.03, 0.88], "O212": [-1.54, 1.47, -1.22], "O164": [-1.88, -1.28, 1.13], "O210": [-1.21, -0.79, -2.42], "Si183": [-1.0, 0.8, -2.6], "O236": [0.53, 1.26, -2.77], "O158": [1.69, 2.68, -0.07], "Si205": [-1.1, 2.49, 1.63], "Ga157": [2.3, 1.77, 1.34], "Si206": [2.45, -1.31, 1.63], "N6": [-0.46, -0.52, 3.44], "Si193": [-2.52, 2.7, -0.98], "O167": [-2.52, 2.82, 0.77], "Si209": [0.46, -3.49, 1.67]}, "PBEsol's initial-state changes of the near atoms' lines, with no hole, eV": {"O216 1s": 1.92, "Si179 2p": 1.62, "O246 1s": 2.92, "O160 1s": 1.44, "O212 1s": 1.21, "O164 1s": 1.42, "O210 1s": 0.85, "Si183 2p": 0.61, "O236 1s": 0.61, "O158 1s": 0.99, "Si205 2p": 2.21, "Ga157 2p": 1.03, "Si206 2p": 1.93, "N6 1s": 0.74, "Si193 2p": 1.59, "O167 1s": 3.02, "Si209 2p": 1.48}}, {"charge": "0", "net_spin_moment_mu_B": 0, "Fermi levels at which our DFT code's HSE06 has it lowest of the charges that stayed at the defect, in eV over the valence edge of GaN where that layer comes nearest, in a gap of 3.21 eV": "none", "place": "2.7 Å into the amorphous SiO₂ from interface 2", "new_bonds_angstrom": {"Si179–Si183": 2.39, "Si179–O246": 1.97}, "broken_bonds_angstrom": {"N6–Si179": 2.92}, "atoms_with_a_hole": [{"atom": "Si179", "which": "0.9 Å from the defect's centre", "place": "2.0 Å into the amorphous SiO₂ from interface 2", "bonds_angstrom": {"O164": 1.604, "O216": 1.651, "O246": 1.968, "Si183": 2.388}, "iao_charge": 1.34, "Si 2p shift, eV": {"HSE06": -0.09, "r²SCAN": -0.24, "PBEsol": -0.2}, "parts_of_PBEsol's_shift_eV": {"initial_state": 0.73, "final_state": -0.93}, "change_eV": {"HSE06": 0.11, "r²SCAN": 0.01, "PBEsol": 0.03}, "parts_of_PBEsol's_change_eV": {"initial_state": 0.31, "final_state": -0.28}, "size_check_eV": -0.06}, {"atom": "Si183", "which": "1.7 Å from the defect's centre", "place": "4.3 Å into the amorphous SiO₂ from interface 2", "bonds_angstrom": {"O210": 1.62, "O212": 1.626, "O236": 1.636, "Si179": 2.388}, "iao_charge": 1.43, "Si 2p shift, eV": {"HSE06": -0.72, "r²SCAN": -0.78, "PBEsol": -0.69}, "parts_of_PBEsol's_shift_eV": {"initial_state": -0.03, "final_state": -0.66}, "change_eV": {"HSE06": -0.6, "r²SCAN": -0.66, "PBEsol": -0.58}, "parts_of_PBEsol's_change_eV": {"initial_state": -0.04, "final_state": -0.54}, "size_check_eV": -0.04}, {"atom": "O246", "which": "2.3 Å from the defect's centre", "place": "1.4 Å into the amorphous SiO₂ from interface 2", "bonds_angstrom": {"Si209": 1.737, "Si206": 1.74, "Si179": 1.968}, "bond_angles_degrees": [113, 119, 128], "iao_charge": -0.82, "O 1s shift, eV": {"HSE06": 1.0, "r²SCAN": 0.98, "PBEsol": 0.9}, "parts_of_PBEsol's_shift_eV": {"initial_state": 1.96, "final_state": -1.06}, "change_eV": {"HSE06": 1.26, "r²SCAN": 1.23, "PBEsol": 1.14}, "parts_of_PBEsol's_change_eV": {"initial_state": 1.6, "final_state": -0.46}, "size_check_eV": -0.05}], "near_atoms_angstrom": {"Si179": [-0.5, -0.4, 0.68], "Si183": [-0.4, 0.31, -1.6], "O216": [-0.61, 1.11, 1.33], "O246": [0.79, -1.74, 1.29], "O164": [-1.84, -1.25, 0.89], "O160": [2.24, 0.11, 0.88], "O212": [-1.61, 1.38, -1.42], "O210": [-1.01, -0.98, -2.37], "O236": [0.74, 1.07, -2.49], "O158": [1.65, 2.68, -0.07], "Si206": [2.43, -1.26, 1.62], "Ga157": [2.27, 1.84, 1.4], "Si205": [-1.15, 2.61, 1.74], "N6": [-0.4, -0.47, 3.6], "Si209": [0.49, -3.42, 1.65], "O213": [-0.02, 3.74, 1.49], "Ga161": [-2.42, -2.93, 1.46]}, "PBEsol's initial-state changes of the near atoms' lines, with no hole, eV": {"Si179 2p": 0.31, "Si183 2p": -0.04, "O216 1s": 0.33, "O246 1s": 1.6, "O164 1s": 0.25, "O160 1s": 0.59, "O212 1s": 0.19, "O210 1s": 0.21, "O236 1s": 0.2, "O158 1s": 0.07, "Si206 2p": 0.92, "Ga157 2p": 0.17, "Si205 2p": 0.19, "N6 1s": -1.71, "Si209 2p": 0.55, "O213 1s": -0.06, "Ga161 2p": 0.22}}], "agreement_of_the_functionals_on_the_changes": {"margin": 0.1, "all methods": {"on_each_atom's_sign": {"agree": 5, "disagree": 0, "too_close_to_tell": 1}, "on_each_pair's_order": {"agree": 15, "disagree": 0}}, "r²SCAN against HSE06": {"on_each_atom's_sign": {"agree": 5, "disagree": 0, "too_close_to_tell": 1}, "on_each_pair's_order": {"agree": 15, "disagree": 0}, "mean_difference": -0.055, "mean_absolute_difference_as_percent_of_the_mean_size": 4.5, "mean_absolute_difference_in_changes_between_atoms_as_percent_of_their_mean_size": 2.2}, "PBEsol against HSE06": {"on_each_atom's_sign": {"agree": 5, "disagree": 0, "too_close_to_tell": 1}, "on_each_pair's_order": {"agree": 15, "disagree": 0}, "mean_difference": -0.1, "mean_absolute_difference_as_percent_of_the_mean_size": 8.8, "mean_absolute_difference_in_changes_between_atoms_as_percent_of_their_mean_size": 6.7}}, "median minutes for one hole on 32 CPUs, with each functional starting from the last one's orbitals": {"PBEsol": 6.1, "r²SCAN": 6.0, "HSE06": 48.6}, "run_times": ["single points of the ground state in VASP, in PBEsol, then r²SCAN, then HSE06, 3 runs (265 to 266 atoms): 4,218 to 6,023 s each on 32 vCPUs (AMD EPYC, Intel Xeon).", "single points with a core hole in VASP, in PBEsol, then r²SCAN, then HSE06, 15 runs (265 to 266 atoms): 2,601 to 5,463 s each on 32 vCPUs (AMD EPYC, Intel Xeon)."]}